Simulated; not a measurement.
{"title": "Diffusion of B through TiAl, as an interstitial", "series": ["B in intermetallic compounds, between the sites", "Light impurities in TiAl, between the sites"], "method": "Plane-wave PAW DFT in VASP 6.6.1, in a neutral periodic cell of the ideal crystal, of fixed size, with no spin–orbit coupling. The supercells have no spin, though PBEsol tested the guest's main structures for a moment. The learned potentials PET-MAD-S 1.6 and PET-OMat-S 1.0 proposed structures and shaped the optimiser's steps, and give none of the values. r²SCAN relaxed them with quicker settings: a coarse 2×2×2 k-mesh, a smearing of 0.2 eV, a cutoff of 400 eV, and softer PAW datasets, some with fewer semicore shells. Those also gave the guest's force constants, by central differences with the host held still. Its final energies are single points at 500 eV, with the recommended or harder datasets, on a 5×5×4 mesh in the coarse mesh's density (Harris's energy), extrapolated from a smearing of 0.1 eV to none. For those each structure was given any symmetry that it had within 0.1 Å, and stretched to those datasets' lattice, which was relaxed at 800 eV. r²SCAN+rVV10, PBEsol and RPBE gave single points at those structures on the coarse mesh, stretched to each one's own lattice (for r²SCAN+rVV10 only to first order, by the pressure), and take r²SCAN's correction for the mesh and its force constants. Each relaxed its own gases and elements.", "search": "Between them the potentials found 6 forms and tried 39 paths. r²SCAN's runs on those that could matter numbered 7 for single points, 1 for relaxations and 2 for searches for saddles. Each new saddle that converged was followed down to its ends. Twenty random cases were searched again, harder and from another seed but with the same potentials. They gave no path that was over 0.02 eV (1%) lower. The guest may push out a host atom that stays near, but the crystal has no other defect. In a real film, grain boundaries are often much faster than the lattice.", "definitions": "A migration barrier is the highest saddle of the lowest path found on which the guest can travel without end in those directions, over its lowest form. Directions are on the conventional cell's three axes. The diffusivity is a lone interstitial's, from harmonic transition-state theory for each hop found, summed over the crystal's network of them. It counts only the guest's own vibrations, and leaves out the host's, tunnelling, recrossing, expansion, melting and changes of phase. The theory fails where a barrier is under a few kT, and an error of 0.1 eV is 0.75 decades at 400 °C. The activation energy and D₀ are those of the tangent to ln D against 1/kT. The permeability is the interstitials' steady flux times a film's thickness, with 1 bar of each named gas on one side and no guest on the other. It assumes a dilute solution, surfaces in equilibrium with the gases, and that no compound of the guest forms, so under a reactive gas it's only a coefficient, to be scaled down to the guest's real activity. A relaxation volume is the defect's swelling of the crystal at a fixed shape: the rise in the cell's pressure times its volume, over the bulk modulus for an even scaling of the perfect crystal. A free crystal's can differ much where the crystal is anisotropic or its atoms shift under pressure, and a small one even in sign. The strain energy is roughly what the even swelling would release, and hasn't been taken off.", "known_errors": "The main method was set against measurements of B, C, N or O in compounds: 1 of its activation energies was off by 8% (0.17 eV too high). That had too few cases for a verdict. Any other quantity here is unchecked. In tests, a still finer mesh moved barriers by up to 0.04 eV (3%) in eight cases, harder datasets at 600 eV by up to 0.01 eV (1%) in six, and a self-consistent density by as much in five. The fine mesh's own correction can be 0.2 eV (about 10%), so the path that the coarse one chose may not be quite the lowest. The cell's size wasn't tested. Relaxation volumes come from the coarse mesh, and were up to 12% off for five interstitials, and probably about 20% for copper's vacancy, though one doubtful test gave 50%. A hop that seemed to lie well under the highest had only one single point, which can miss its top.", "doubts": ["In tests with spin in another program, r²SCAN gave this crystal moments, alone or around a vacancy, which are probably an error of that functional. These runs leave them out."], "host": {"name": "TiAl", "structure": "CuAu type", "space_group": "P4/mmm (123)", "r²SCAN lattice constants, Å": [2.812, 2.812, 4.065], "r²SCAN bulk modulus, under a uniform stretch with no relaxation, GPa": 121, "supercell": "96 sites, about 11 Å or more from their images", "formation energy, eV per atom": {"r²SCAN": -0.45, "r²SCAN+rVV10": -0.45, "PBEsol": -0.41, "RPBE": -0.4}, "r²SCAN mean Bader charges, e": {"Ti": 0.76, "Al": -0.76}}, "traps": "In r²SCAN, the Al vacancy binds this guest by 1.36 eV. In r²SCAN, the Ti vacancy binds this guest by 0.23 eV. Such traps lower the effective diffusivity, but not the steady permeation by interstitials.", "values": {"migration barrier in all three dimensions, eV": {"static": {"r²SCAN": 2.24, "r²SCAN+rVV10": 2.25, "PBEsol": 2.16, "RPBE": 2.07}, "with zero-point energies": {"r²SCAN": 2.2, "r²SCAN+rVV10": 2.21, "PBEsol": 2.11, "RPBE": 2.03}}, "agreement": "r²SCAN, r²SCAN+rVV10, PBEsol and RPBE put the lowest static barrier from 2.07 to 2.25 eV, a spread of 8% of r²SCAN's value.", "diffusivity in the fastest direction": {"direction, in r²SCAN at 400 °C": "along [0 0 1]", "log₁₀ D, with D in m²/s": {"100 °C": {"r²SCAN": -35.3, "r²SCAN+rVV10": -35.4, "PBEsol": -34.2, "RPBE": -33.0}, "400 °C": {"r²SCAN": -21.9, "r²SCAN+rVV10": -21.9, "PBEsol": -21.2, "RPBE": -20.6}, "800 °C": {"r²SCAN": -15.6, "r²SCAN+rVV10": -15.7, "PBEsol": -15.2, "RPBE": -14.8}}, "activation energy at 400 °C, eV": {"r²SCAN": 2.24, "r²SCAN+rVV10": 2.24, "PBEsol": 2.15, "RPBE": 2.06}, "log₁₀ D₀ at 400 °C, with D₀ in m²/s": {"r²SCAN": -5.1, "r²SCAN+rVV10": -5.1, "PBEsol": -5.1, "RPBE": -5.1}}, "diffusivity in the slowest direction": {"direction, in r²SCAN at 400 °C": "within the (0 0 1) plane", "log₁₀ D, with D in m²/s": {"100 °C": {"r²SCAN": -35.6, "r²SCAN+rVV10": -35.7, "PBEsol": -34.5, "RPBE": -33.2}, "400 °C": {"r²SCAN": -22.2, "r²SCAN+rVV10": -22.2, "PBEsol": -21.5, "RPBE": -20.8}, "800 °C": {"r²SCAN": -15.9, "r²SCAN+rVV10": -15.9, "PBEsol": -15.5, "RPBE": -15.0}}, "activation energy at 400 °C, eV": {"r²SCAN": 2.24, "r²SCAN+rVV10": 2.25, "PBEsol": 2.16, "RPBE": 2.07}, "log₁₀ D₀ at 400 °C, with D₀ in m²/s": {"r²SCAN": -5.4, "r²SCAN+rVV10": -5.4, "PBEsol": -5.4, "RPBE": -5.3}}, "log₁₀ of the permeability in the fastest direction, in atoms m⁻¹ s⁻¹": {"under B₂H₆ and H₂": {"100 °C": {"r²SCAN": -2.0, "r²SCAN+rVV10": -1.0, "PBEsol": 0.4, "RPBE": 0.2}, "400 °C": {"r²SCAN": 11.5, "r²SCAN+rVV10": 12.1, "PBEsol": 12.8, "RPBE": 12.7}, "800 °C": {"r²SCAN": 17.9, "r²SCAN+rVV10": 18.3, "PBEsol": 18.7, "RPBE": 18.7}}}}, "the lowest form, in r²SCAN": {"form": "The guest lies 1.99 Å from the nearest site, which is one of Ti.", "guest's nearest atoms' distances, Å": {"Al": [2.08, 2.08], "Ti": [2.11, 2.11, 2.11, 2.11]}, "guest's Bader charge, e": -2.69, "guest's Bader volume, Å³": 16.8, "quanta of the guest's vibrations, meV": [81, 81, 84], "relaxation volume, Å³": 9.5, "strain energy of the fixed cell, eV": 0.02, "atoms around the guest (x y z from it, Å)": "Al 0.00 0.00 2.08; Al 0.00 0.00 -2.08; Ti -1.49 -1.49 0.00; Ti -1.49 1.49 0.00; Ti 1.49 -1.49 0.00; Ti 1.49 1.49 0.00; Al -2.84 0.00 2.04; Al 2.84 0.00 2.04; Al 0.00 2.84 2.04; Al 0.00 -2.84 2.04; Al -2.84 0.00 -2.04; Al 2.84 0.00 -2.04; Al 0.00 2.84 -2.04; Al 0.00 -2.84 -2.04"}, "the highest saddle for travel in all three dimensions, in r²SCAN": {"on a hop in which": "the guest moves 2.83 Å", "form": "The guest lies 1.38 Å from the nearest site, which is one of Al.", "guest's nearest atoms' distances, Å": {"Al": [1.95, 2.34, 2.34], "Ti": [1.99, 2.28, 2.28]}, "guest's Bader charge, e": -2.47, "guest's Bader volume, Å³": 17.3, "quanta of the guest's vibrations across the path, meV": [53, 106], "relaxation volume, Å³": 11.5, "strain energy of the fixed cell, eV": 0.03, "atoms around the guest (x y z from it, Å)": "Al -0.96 0.96 1.40; Ti 1.03 -1.03 -1.35; Ti -1.95 -0.69 -0.96; Ti 0.69 1.95 -0.96; Al 2.07 0.56 0.95; Al -0.56 -2.07 0.95; Ti -2.08 2.08 -0.98; Al -0.63 0.63 -3.05; Al 2.19 -2.19 0.98; Ti 0.73 -0.73 3.09"}, "path": {"about": "These hops can be repeated without end, with any steps between forms that differ by under 0.35 Å, which are taken to have no barrier and aren't listed. Energies here are r²SCAN's with the quicker settings, which can be 0.1 eV or more off, over form A, which is the lowest. A form with no energy wasn't fully relaxed in DFT, and its shape may be a learned potential's.", "forms": {"A": {"energy, eV": 0.0, "form": "The guest lies 1.99 Å from the nearest site, which is one of Ti.", "guest's nearest atoms' distances, Å": {"Al": [2.08, 2.08], "Ti": [2.11, 2.11, 2.11, 2.11]}}, "B": {"energy, eV": null, "form": "The guest lies 1.98 Å from the nearest site, which is one of Al.", "guest's nearest atoms' distances, Å": {"Al": [2.1, 2.1, 2.11, 2.11], "Ti": [2.11, 2.11]}}}, "hops": [{"from": "A", "to": "B", "in which": "the guest moves 2.83 Å", "top, eV": 2.32}, {"from": "B", "to": "A", "in which": "the guest moves 2.83 Å", "top, eV": 2.32}]}, "run_times": ["a perfect crystal, relaxed in r²SCAN in VASP, 5 runs (1 to 12 atoms): 39 to 417 s each on 32 vCPUs (AMD EPYC, Intel Xeon).", "a perfect crystal, relaxed in PBEsol in VASP, 4 runs (1 to 12 atoms): 27 to 209 s each on 32 vCPUs (AMD EPYC, Intel Xeon).", "a perfect crystal, relaxed in RPBE in VASP, 4 runs (1 to 12 atoms): 27 to 324 s each on 32 vCPUs (AMD EPYC).", "a perfect crystal, relaxed in r²SCAN+rVV10 in VASP, 4 runs (1 to 12 atoms): 52 to 400 s each on 32 vCPUs (AMD EPYC, Intel Xeon).", "a reference gas, relaxed in r²SCAN in VASP, with its vibrations, 2 runs (2 to 8 atoms): 197 to 926 s each on 16 vCPUs (AMD EPYC).", "a reference gas, relaxed in PBEsol in VASP, with its vibrations, 2 runs (2 to 8 atoms): 195 to 347 s each on 16 vCPUs (AMD EPYC).", "a reference gas, relaxed in RPBE in VASP, with its vibrations, 2 runs (2 to 8 atoms): 90 to 338 s each on 16 vCPUs (AMD EPYC).", "a reference gas, relaxed in r²SCAN+rVV10 in VASP, with its vibrations, 2 runs (2 to 8 atoms): 550 to 2,376 s each on 16 vCPUs (AMD EPYC).", "single points in r²SCAN and r²SCAN+rVV10 in VASP, with Bader charges by critic2, and r²SCAN's levels on the fine mesh, 4 runs (96 to 97 atoms): 2,918 to 4,468 s each on 32 vCPUs (AMD EPYC, Intel Xeon).", "a PBEsol single point in VASP, on the coarse mesh, 4 runs (96 to 97 atoms): 513 to 855 s each on 16 vCPUs (AMD EPYC).", "a RPBE single point in VASP, on the coarse mesh, 4 runs (96 to 97 atoms): 508 to 1,683 s each on 16 vCPUs (AMD EPYC).", "a search for forms and paths with the learned potential PET-MAD-S 1.6, which only proposes structures (97 atoms): 501 s on 8 vCPUs (Intel Xeon).", "a search for forms and paths with the learned potential PET-OMat-S 1.0, which only proposes structures (97 atoms): 243 s on 8 vCPUs (Intel Xeon).", "the choice of the next runs, with any further paths from the learned potential PET-MAD-S 1.6, 4 runs: 2 to 3 s each on 4 vCPUs (AMD EPYC).", "a r²SCAN single point in VASP, to screen a proposed structure, 7 runs (97 atoms): 571 to 1,004 s each on 16 vCPUs (AMD EPYC).", "a r²SCAN relaxation in VASP, with the guest's force constants (97 atoms): 1,898 s on 32 vCPUs (AMD EPYC).", "a r²SCAN search for a saddle in VASP, with the guest's force constants and a descent to its ends, 2 runs (97 atoms): 4,157 to 5,509 s each on 32 vCPUs (AMD EPYC).", "PBEsol single points in VASP, with and without spin, 2 runs (97 atoms): 1,721 to 2,603 s each on 16 vCPUs (AMD EPYC, Intel Xeon)."]}